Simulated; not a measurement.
{"formula": "BaTi2O5", "space_group": "Pnma", "property": "point defect", "of": {"defect": "interstitial O"}, "method": {"name": "DD-RSH-CAM supercell at one k-point, with the atoms held where r²SCAN left them after a search in PBEsol, and corrected for its size", "program": "VASP 6.6.1, with our DFT code for the band gap and the permittivities, and pydefect 0.10.1 for the correction", "known_error": "This sort of defect wasn't checked systematically, but donors' levels deeper than 0.1 eV were 0.4 eV from measured ones on average, and anion vacancies' 0.2 eV."}, "notes": ["Charges from +4 to −2 were calculated, in a supercell of 96 atoms whose images lie 10.3 Å apart. There, at one mean-value k-point, away from Γ, VASP relaxed 22 defect structures with PBEsol, and then, with r²SCAN, the best at each charge that the defect held. A relaxation stops, often at its first step in the second functional, once it is predicted to gain under 4 meV more in the first or 8 meV in the second, and that gain is counted. One that runs out of steps may have up to 50 meV left. The size correction (after Kumagai and Oba) uses a static permittivity of 15 to 25 by axis.", "Each charge's spin was chosen in PBEsol, at a k-point that splits degenerate levels, so a higher one may be the true one. Only its likeliest places were calculated, so a lower one may have been missed. Only the nearest neighbours are listed, so longer bonds may be left out.", "The remaining notes are on the crystal's structure and ground state.", "In a wide-gap oxide of Ti, V, Nb, Ta, Mo or W, the gap in r²SCAN is typically 0 to 15% below the measured edge of absorption, by our tests."], "caution": "Some of these results are doubtful; see the notes after them.", "structure": {"cell": {"a": 10.304, "b": 3.919, "c": 10.913}, "sites": [["Ba", "4c", 0.05, 0.25, 0.177], ["Ti", "4c", 0.1468, 0.25, 0.5923], ["Ti", "4c", 0.2662, 0.25, 0.8974], ["O", "4c", 0.0996, 0.25, 0.9246], ["O", "4c", 0.1992, 0.25, 0.417], ["O", "4c", 0.2654, 0.25, 0.7201], ["O", "4c", 0.3258, 0.25, 0.0694], ["O", "4c", 0.4893, 0.25, 0.8508]], "relaxed_in": "r²SCAN", "starting_structure": "a calculated one from the Materials Project"}, "values": {"host_band_gap_eV": 6.02, "stable_charges": [2, 1, 0, -2], "transition_levels": [{"charges": "+2/+1", "above_valence_band_eV": 1.65, "below_conduction_band_eV": 4.38}, {"charges": "+1/0", "above_valence_band_eV": 2.13, "below_conduction_band_eV": 3.89}, {"charges": "0/-2", "above_valence_band_eV": 4.12, "below_conduction_band_eV": 1.91}]}, "ground_state": {"method": "r²SCAN", "program": "our DFT code", "energy_above_hull_meV_per_atom": 1, "magnetic_order": "none"}, "notes_on_the_results": {"notes": ["VASP then ran DD-RSH-CAM on five of the defect's structures and on the perfect cell, with the atoms held. Those are the states that were stable in r²SCAN or might become so, and the hybrid hasn't tested any other charge. The valence-band top is the perfect cell's highest level, moved by r²SCAN's step from its k-point to the true top, and the gap of 6.0 eV is DD-RSH-CAM's by our DFT code. DD-RSH-CAM's share of exact exchange falls from 100% at short range to 23% at long range, which is the inverse of the crystal's electronic permittivity, and is half way between at 0.3 Å. Where a band edge is made of d levels whose shell isn't full, DD-RSH-CAM's gap can be far too wide: by 1 to 3 eV in the monoxides from MnO to NiO (Liu et al., 2020, J. Phys.: Condens. Matter 32, 015502). In our tests it is 0.7 eV too wide in TiO₂, whose shell is empty, and in LiCoO₂, whose cobalt has no moment, it is 6.5 eV where HSE06 gives 4.2.", "As the Fermi level rises through the gap, the defect's charge goes from +2 to +1, then 0, then −2. (+2/+1) lies 1.65 eV above the valence-band top and 4.38 eV below the conduction-band bottom. (+1/0) lies 2.13 eV above the valence-band top and 3.89 eV below the conduction-band bottom. (0/−2) lies 4.12 eV above the valence-band top and 1.91 eV below the conduction-band bottom. It takes more than one electron at once (negative U), and there the charge −1 lies 0.39 eV higher.", "Counting from the valence-band top, the study from r²SCAN's energies, in HSE06's gap of 4.5 eV, has (+2/+1) at 0.85 eV; (+1/0) at 1.12 eV; (0/−2) at 3.02 eV. That puts (+2/+1) 3.69 eV, (+1/0) 3.42 eV and (0/−2) 1.51 eV below HSE06's conduction-band bottom.", "At a charge of −2, it has 2 Ti at 1.98 to 2.01 Å, 1 O at 2.33 Å and 2 Ba at 2.55 to 2.91 Å. At a charge of 0, it has 1 O at 1.47 Å, and one O atom has moved 0.8 Å away from it. At a charge of +1, with one unpaired electron and 93% of the atoms' spin on two O, it has 1 O at 1.34 Å, and one O atom has moved 0.7 Å away from it. At a charge of +2, it has 2 O at 1.45 to 1.52 Å.", "At a charge of +1, DD-RSH-CAM leaves a force of 2.4 eV/Å, net of any in the perfect cell, on an atom, so that state might gain up to some tenths of an eV by relaxing."]}, "run_times": {"this_property": ["Our DFT code, r²SCAN DFPT permittivity and Born charges with their ground state (32 atoms, 24 k-points, further k-points of its own for the field's response): 19 s on 16 vCPUs (AMD EPYC).", "Our DFT code, RPA@r²SCAN dielectric matrix at one q-point with its ground state (32 atoms, 2 k-points, 1,838 empty bands, 150 eV screening cutoff): 86 s on 16 vCPUs (AMD EPYC).", "Our DFT code, DD-RSH-CAM single point (32 atoms, 12 k-points): 2.5 min on 16 vCPUs (AMD EPYC).", "Our DFT code, DD-RSH-CAM's screened stand-in single point with band energies (32 atoms, 12 k-points, bands at 1 k-point): 3.0 min on 16 vCPUs (AMD EPYC).", "Our DFT code, r²SCAN single point (32 atoms, 24 k-points): 22 s on 4 vCPUs (AMD EPYC).", "Our DFT code, HSE06 single point with band energies (32 atoms, 12 k-points, bands at 1 k-point): 1.8 min on 16 vCPUs (AMD EPYC).", "Our DFT code, r²SCAN single point with band energies (32 atoms, 48 k-points, bands at 4 k-points): 11 s on 16 vCPUs (AMD EPYC).", "Our DFT code, r²SCAN DFPT Γ-point phonons, permittivity and Born charges with their ground state (32 atoms, 24 k-points, further k-points of its own for the field's response): 1.7 min on 16 vCPUs (AMD EPYC).", "pydefect, finite-size charge corrections, 25 runs: 2 to 3 s each on 4 vCPUs (AMD EPYC), summing to 55 s.", "Its runs, timed or not, include those on the perfect crystal, and the semilocal search for the defect's structures."]}}